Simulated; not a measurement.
{"material": "amorphous Al₄₈Si₄₂Sr₁₀ oxynitride with 12% N", "family": "silicate, aluminate and oxynitride glasses", "design": {"Al": 48, "Mg": 0, "Sr": 10, "La": 0, "Y": 0, "Sc": 0, "Ta": 0, "Ti": 0, "nitrogen": 12}, "nominal_atomic_percent": {"Al": 18.71, "Si": 16.37, "Sr": 3.9, "O": 53.71, "N": 7.32}, "method": "A learned potential (a NEP fitted to r²SCAN) cooled 16 melts of about 400 atoms from 3656 K at 7 K/ps in LAMMPS. Anions were kept from pairing in the melts, and any percentage of N in the name is of the anions. The densities and neighbours are the potential's, at 300 K, over the 16 that stayed amorphous. The mean coordination counts the anions around a cation, which lie within 2.4 Å of Al, 2.1 Å of Si and 3.3 Å of Sr, or 0.1 Å more for nitrogen. The neighbours are counted in the same way. The rest are means over small cells, which the potential quenched faster. r²SCAN in the DFT code relaxed the atoms without spin, in a cell whose volume the potential had set, and HSE06 was run on the result. A gap lies between a cell's highest filled and lowest empty levels at Γ, so tail and defect states count. The formation energy is from the elements' crystals and O₂ and N₂ molecules, with no correction. The quench is many orders of magnitude faster than any real melt's, and the glass has no hydrogen or pores, so a deposited film may be denser or lighter. This composition may crystallise, unmix or lose nitrogen when it is really melted.", "check_against_measurements": {"summary": "This method's density was compared with 56 measurements on bulk silicate, aluminate and oxynitride glasses, of which 23 were new after the potential's last refit. It was 4% low on average and 11% low at worst, in the only glass with Ta, and a change between two glasses was off by 3.7% (root mean square). Only one glass had Ti, and every one with nitrogen also had Mg, Sr, Sc, Y or La. The number density is the same quantity over the known mean mass, so it has the same errors. No deposited film was compared, and nor was any gap, formation energy or coordination number.", "properties": {"density": {"bar": "met", "least_change_taken_as_resolved": "8%"}, "number density": {"bar": "met", "least_change_taken_as_resolved": "8%"}}}, "density_g_per_cm3": {"mean": 2.877, "standard_error": 0.009}, "atoms_per_nm3": {"mean": 76.395, "standard_error": 0.227}, "mean_coordination": {"mean": 4.419, "standard_error": 0.011}, "formation_energy_ev_per_atom": {"mean": -2.817, "standard_error": 0.005}, "r2scan_gap_ev": {"mean": 3.705, "standard_error": 0.126}, "hse06_gap_ev": {"mean": 4.615, "standard_error": 0.125}, "each_glass_density_g_per_cm3": [2.873, 2.784, 2.857, 2.876, 2.877, 2.893, 2.893, 2.883, 2.903, 2.891, 2.954, 2.848, 2.847, 2.87, 2.882, 2.894], "neighbours": {"Al": {"O": {"number": 3.656, "distance_angstrom": 1.803}, "N": {"number": 0.524, "distance_angstrom": 1.875}}, "Si": {"O": {"number": 3.235, "distance_angstrom": 1.639}, "N": {"number": 0.766, "distance_angstrom": 1.716}}, "Sr": {"O": {"number": 6.739, "distance_angstrom": 2.72}, "N": {"number": 0.578, "distance_angstrom": 2.915}}}, "small_cells": {"asked": 6, "relaxed": 6, "with_hse06": 6, "whose_relaxation_ended_early": 0, "with_crystalline_order": 0}, "run_times": ["a learned potential's quench at 7 K/ps in LAMMPS, 4 melts to a run, 4 runs (400 to 401 atoms): 3,538 to 3,648 s each on 4 vCPUs (AMD EPYC).", "a learned potential's quench of 6 small cells in LAMMPS (82 atoms): 167 s on 4 vCPUs (Intel Xeon).", "r²SCAN relaxation, 6 runs (77 to 82 atoms): 30 to 88 s each on 16 vCPUs (AMD EPYC, Intel Xeon).", "r²SCAN single point, 6 runs (77 to 82 atoms): 5 to 8 s each on 16 vCPUs (AMD EPYC).", "HSE06 single point, 6 runs (77 to 82 atoms): 14 to 32 s each on 16 vCPUs (AMD EPYC, Intel Xeon)."]}